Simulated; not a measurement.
{"property": "how strain changes a hop's barrier", "host": "bixbyite Y2O3", "formula": "Y2O3", "defect": "Fe on a site of Y paired with a vacancy of Y", "symbol": "Fe_Y–v_Y", "method": "Plane-wave PAW DFT, in a supercell of 160 sites with one k-point away from Γ, Gaussian smearing of 0.01 eV and no symmetry, at 0 K and without vibrations, dispersion or spin–orbit coupling. The starts are the lowest form and the highest saddle of the lowest path for long-range travel that a search with elastic bands had found in r²SCAN, without strain and with an older build. That path keeps the vacancy within 5.2 Å of the guest. r²SCAN relaxed the atoms to 0.005 eV/Å without strain, and to 0.01 at each strain of the series. The saddle, to twice those forces, came from a minimum-mode search that tested its curvature and order once but not its ends, and was mostly followed by relaxations across that mode and our own Newton steps along it. HSE06 and PBEsol each moved the atoms again, without strain. Each method has its own lattice and elastic constants, and its cutoff's middle is 570 eV in r²SCAN, 510 eV in HSE06 and 510 eV in PBEsol. Each relaxed cell was searched for lower electronic states, with an open shell's net spin held. A strained one starts from the unstrained structure and magnetic order, so another form may come lower under strain. Dipoles come from the stress less the perfect supercell's, averaged over the defect's own symmetry. Charged formation energies have Kumagai and Oba's correction, with r²SCAN's static permittivity and its slope in the strain. Their dipoles take the band edge's own slope, in place of the program's estimated offset. A barrier is a plain difference of energies.", "known_error": "This kind missed its check against measurements. The main methods missed five measured migration volumes, all small, by 93% of their mean size on average. Only one was in a host with a gap, germanium, where r²SCAN has the right sign but over twice the size. No saddle's anisotropy was checked. A migration volume can depend on the supercell's size, mostly in oxides and Ge. In r²SCAN a larger supercell changed 13 of 77 migration volumes by over 10% and 0.5 Å³, with a median of 19% among those. Ten of them were among the 32 in oxides, and two among the five in Ge.", "definitions": "Strain and stress are positive in tension. The conventional cell's a lies along x and its b in the plane of x and y, and tensors are listed as xx, yy, zz, yz, xz and xy. The elastic dipole is minus the formation energy's slope in the strain, with the atoms' chemical potentials fixed. The relaxation volume is that energy's slope in the pressure, where 1 Å³ is 6.24 meV/GPa. It's the crystal's change of volume at a fixed number of sites. An atom's listed neighbours are only its nearest, and may leave out bonds that are over about a tenth longer. So these volumes and the series leave out the new site that a vacancy's atom may take elsewhere, which its formation volume and enthalpy would include. A charged defect's values depend on where its electrons go, and have the Fermi level tied to the valence band's top unless they name the conduction band. Where a strain splits either edge, dipoles and slopes take its mean. The barrier is the saddle's energy over the lowest form's, which needn't lie beside it, and leaves out the defect's formation. The migration dipole is the saddle's less the mean over the lowest form's orientations, and a positive migration volume means that pressure raises the barrier. Under biaxial strain the crystal is a film on the named plane with a free face, and under uniaxial stress a bar along the named direction with free sides, both by linear elasticity. Slopes are for the printed orientation under each equivalent plane or direction. The series takes at each sign the one that lowers the energy most, as if the defect could turn, and does so for the form and the saddle separately, so it gives the easiest copy of this hop, which needn't be enough for long-range travel. The barrier's slopes hold only while a strain splits the lowest form's orientations by less than kT.", "notes": ["Another saddle on the path lay within 0.15 eV of this one, and could become the highest under strain.", "Another form lay within 0.15 eV of the lowest, and could fall below it under strain.", "This charge needn't be the stable one at a given Fermi level.", "All the methods share a supercell and k-point that needn't have the host's symmetry. Where an unpaired electron has nearly equal orbitals to choose from, that can pick one or turn the dipole.", "In r²SCAN the correction for the charge's images gives +3 Å³ of the relaxation volume of the lowest form, which is less sure for that.", "In r²SCAN the correction for the charge's images gives +3 Å³ of the relaxation volume of the saddle, which is less sure for that."], "host_crystal": {"space_group": "Ia-3", "a_b_c_Å": {"r²SCAN": [10.609, 10.609, 10.609], "HSE06": [10.587, 10.587, 10.587], "PBEsol": [10.544, 10.544, 10.544]}, "volume_per_atom_Å3": {"r²SCAN": 14.93, "HSE06": 14.83, "PBEsol": 14.65}, "bulk_modulus_GPa": {"r²SCAN": 149, "HSE06": 149, "PBEsol": 149}, "elastic_constants_in_r²SCAN_GPa": {"C11": 223, "C12": 112, "C44": 75}, "band_gap_eV": {"r²SCAN": 4.67, "HSE06": 5.69, "PBEsol": 4.12}, "gap_under_pressure_meV_per_GPa": {"r²SCAN": 27.2, "HSE06": 28.9, "PBEsol": 25.6}}, "lowest_form": {"charge": -3, "net_spin_μB": 5, "structure_in_r²SCAN": {"point_group_within_0.04_Å": "1", "in_words": "One Fe has 4 O at 1.88 to 2.12 Å, and lies 0.25 Å from a site of Y, which in the perfect crystal has 6 neighbours at a mean 2.28 Å. A site of Y, which in the perfect crystal has 6 neighbours at a mean 2.28 Å, is empty, with 5 O at 2.58 to 2.64 Å and 1 O at 2.83 Å from its middle. The host's other largest moves are O by 0.63 Å, O by 0.42 Å, O by 0.37 Å and O by 0.36 Å. The largest moments, in μB, are 4.08 on Fe, 0.26 on O, 0.18 on O and 0.16 on O.", "nearest_atoms_Å": ["Fe 1.24 0.04 -1.23", "O 0.24 -1.47 -0.71", "O 0.39 1.45 -0.14", "O 0.29 0.90 -2.74", "O 2.54 -0.96 -2.58", "O -2.93 1.20 -0.28", "O 0.46 -1.28 2.75", "O -2.51 1.49 2.96", "O -2.79 -1.76 2.50"]}, "Bader_charges_and_volumes_in_r²SCAN": "Fe +1.79 e and 9.7 Å³; the perfect host's O -1.47 e and 16.2 Å³; the perfect host's Y +2.21 e and 12.9 Å³", "elastic_dipole_eV": {"r²SCAN": [6.1, 0.9, 3.8, 1.2, 3.1, 4.4], "HSE06": [7.5, 2.3, 5.4, 1.1, 3.7, 5.1], "PBEsol": [6.4, 1.7, 4.4, 1.0, 3.2, 4.7]}, "relaxation_volume_Å3": {"r²SCAN": 3.9, "HSE06": 5.5, "PBEsol": 4.5}, "relaxation_volume_with_the_Fermi_level_at_the_conduction_band_Å3": {"r²SCAN": -9.2, "HSE06": -8.5, "PBEsol": -7.8}}, "saddle": {"charge": -3, "net_spin_μB": 5, "structure_in_r²SCAN": {"point_group_within_0.04_Å": "1", "in_words": "One Fe has 5 O at 1.90 to 2.15 Å, and lies 0.25 Å from a site of Y, which in the perfect crystal has 6 neighbours at a mean 2.28 Å. One O has 1 Fe at 1.90 Å, 1 Y at 2.09 Å and 1 Y at 2.36 Å, and lies 0.61 Å from a site of O, which in the perfect crystal has 4 neighbours at a mean 2.28 Å. One Y lies between the sites, with 3 O at 2.09 to 2.25 Å and 1 O at 2.62 Å. A site of Y, which in the perfect crystal has 6 neighbours at a mean 2.28 Å, is empty, with 2 O at 2.31 to 2.39 Å and 4 O at 2.58 to 2.64 Å from its middle. A site of Y, which in the perfect crystal has 6 neighbours at a mean 2.28 Å, is empty, with 3 O at 2.20 to 2.33 Å and 3 O at 2.54 to 2.61 Å from its middle. The host's other largest moves are O by 0.49 Å, O by 0.40 Å, O by 0.31 Å and O by 0.31 Å. The largest moments, in μB, are 4.09 on Fe, 0.20 on O, 0.17 on O and 0.16 on O.", "nearest_atoms_Å": ["O 0.84 -0.06 -0.03", "Y -1.15 -0.68 0.10", "Fe 1.84 1.39 -0.74", "O 0.79 2.13 -2.27", "O 0.83 2.78 0.30", "O 3.49 2.41 0.08", "O 3.04 0.27 -2.12", "O -1.85 -0.16 -1.90", "O -2.21 -2.59 0.65", "O -2.14 -0.47 2.52", "O 0.74 -2.99 0.36", "Y 1.72 -1.44 1.66", "O -2.33 2.21 0.19", "O 0.74 -2.77 -2.81", "O 0.94 -0.08 3.14", "O -2.00 2.69 3.35", "O -2.46 -3.23 -2.39", "O 3.51 -0.56 0.86"]}, "Bader_charges_and_volumes_in_r²SCAN": "Fe +1.81 e and 9.4 Å³; O -1.33 e and 17.1 Å³; Y +2.19 e and 15.5 Å³", "elastic_dipole_eV": {"r²SCAN": [8.4, -1.4, -4.8, -2.9, 3.6, 5.4], "HSE06": [9.6, 0.0, -3.8, -2.8, 3.7, 4.8], "PBEsol": [8.4, -1.0, -4.6, -2.7, 3.4, 5.2]}, "relaxation_volume_Å3": {"r²SCAN": 0.8, "HSE06": 2.1, "PBEsol": 1.0}, "relaxation_volume_with_the_Fermi_level_at_the_conduction_band_Å3": {"r²SCAN": -12.3, "HSE06": -11.8, "PBEsol": -11.3}}, "hop": {"largest_moves_between_its_ends": "Y by (-0.6, 1.6, 1.4) Å", "barrier_eV": {"r²SCAN": 2.3, "HSE06": 2.34, "PBEsol": 2.25}, "migration_dipole_eV": {"r²SCAN": [4.9, -5.0, -8.4, -2.9, 3.6, 5.4], "HSE06": [4.6, -5.0, -8.8, -2.8, 3.7, 4.8], "PBEsol": [4.3, -5.2, -8.7, -2.7, 3.4, 5.2]}, "migration_volume_Å3": {"r²SCAN": -3.0, "HSE06": -3.3, "PBEsol": -3.5}, "slopes_of_the_barrier": {"meV_per_%_of_biaxial_strain": {"(0 0 1)": {"r²SCAN": -84, "HSE06": -82, "PBEsol": -80}, "(0 1 0)": {"r²SCAN": -15, "HSE06": -7, "PBEsol": -9}, "(1 0 0)": {"r²SCAN": 183, "HSE06": 183, "PBEsol": 182}}, "meV_per_%_of_strain_under_uniaxial_stress": {"[1 1 0]": {"r²SCAN": -98, "HSE06": -91, "PBEsol": -94}, "[1 -1 0]": {"r²SCAN": 31, "HSE06": 25, "PBEsol": 30}, "[1 0 -1]": {"r²SCAN": 37, "HSE06": 42, "PBEsol": 37}, "[1 0 1]": {"r²SCAN": -49, "HSE06": -47, "PBEsol": -44}, "[0 1 -1]": {"r²SCAN": 39, "HSE06": 40, "PBEsol": 41}, "[0 1 1]": {"r²SCAN": 108, "HSE06": 107, "PBEsol": 105}}}, "classical_rates_with_an_assumed_prefactor_of_1e13_per_s": {"at_400_°C": {"log10_of_hops_per_s": {"r²SCAN": -4.2, "HSE06": -4.6, "PBEsol": -3.8}, "factor_at_1_GPa_of_pressure": {"r²SCAN": 1.4, "HSE06": 1.4, "PBEsol": 1.4}, "range_of_the_methods_in_decades": 0.7}}}, "agreement_of_the_methods": "Each of the defect's volumes and slopes has 3 methods. Of the 14 that aren't close to zero, they agree on every sign, and their range is a median 11% of the largest size.", "series_in_r²SCAN": {"hydrostatic_pressure": {"volume_change_%": [-1.5, 0.0, 1.5], "pressure_GPa": [2.31, 0.0, -2.16], "lowest_form": {"mean_distance_from_Fe_to_its_3_nearest_O_Å": [1.951, 1.944, 1.927], "mean_distance_from_an_empty_site_of_Y_to_its_neighbours_Å": [2.614, 2.646, 2.68]}, "saddle": {"mean_distance_from_Fe_to_its_4_nearest_O_Å": [1.993, 2.002, 2.011], "mean_distance_from_an_empty_site_of_Y_to_its_neighbours_less_any_that_has_left_its_site_Å": [2.452, 2.476, 2.5]}, "barrier_eV": [2.259, 2.298, 2.354]}, "biaxial_strain_on_(0 0 1)_unless_another_is_named": {"strain_%": [-2.0, -1.0, 0.0, 1.0, 2.0], "stress_GPa": [-4.7, -2.29, 0.0, 2.16, 4.2], "volume_change_per_unit_strain": 0.99, "lowest_form": {"plane": ["(1 0 0)", "(1 0 0)", null, "(0 1 0)", "(0 1 0)"], "mean_distance_from_Fe_to_its_3_nearest_O_Å": [1.945, 1.947, 1.944, 1.926, 1.921], "mean_distance_from_an_empty_site_of_Y_to_its_neighbours_Å": [2.609, 2.627, 2.646, 2.674, 2.699]}, "saddle": {"plane": ["(1 0 0)", "(1 0 0)", null, "(0 0 1)", "(0 0 1)"], "mean_distance_from_Fe_to_its_4_nearest_O_Å": [1.989, 1.996, 2.002, 2.005, 2.008], "mean_distance_from_an_empty_site_of_Y_to_its_neighbours_less_any_that_has_left_its_site_Å": [2.442, 2.459, 2.476, 2.494, 2.511]}, "barrier_eV": [2.016, 2.161, 2.298, 2.263, 2.22]}, "uniaxial_stress_along_[1 1 0]_unless_another_is_named": {"strain_%": [-1.0, 0.0, 1.0], "stress_GPa": [-1.81, 0.0, 1.76], "volume_change_per_unit_strain": 0.4, "lowest_form": {"direction": ["[1 -1 0]", null, "[1 0 1]"], "mean_distance_from_Fe_to_its_3_nearest_O_Å": [1.931, 1.944, 1.926], "mean_distance_from_an_empty_site_of_Y_to_its_neighbours_Å": [2.641, 2.646, 2.66]}, "saddle": {"direction": ["[0 1 1]", null, "[1 1 0]"], "mean_distance_from_Fe_to_its_4_nearest_O_Å": [2.004, 2.002, 2.012], "mean_distance_from_an_empty_site_of_Y_to_its_neighbours_less_any_that_has_left_its_site_Å": [2.467, 2.476, 2.481]}, "barrier_eV": [2.254, 2.298, 2.276]}}, "run_times": ["r²SCAN relaxation and search for lower states of the perfect supercell, in the DFT code (160 atoms): 117 s on 16 vCPUs (AMD EPYC).", "r²SCAN relaxation and search for lower states, in the DFT code (159 atoms): 359 s on 16 vCPUs (AMD EPYC 9755).", "r²SCAN relaxations and searches for lower states under strain of the perfect supercell, in the DFT code, 8 runs (160 atoms): 205 to 550 s each on 16 vCPUs (AMD EPYC).", "r²SCAN relaxations and searches for lower states under strain, in the DFT code (159 atoms): 2,752 s on 16 vCPUs (AMD EPYC 9755).", "r²SCAN saddle search and search for lower states, in the DFT code (159 atoms): 1,506 s on 16 vCPUs (AMD EPYC 9755).", "r²SCAN saddle searches and searches for lower states under strain, in the DFT code (159 atoms): 2,751 s on 16 vCPUs (AMD EPYC 9755).", "HSE06 relaxation and search for lower states of the perfect supercell, in the DFT code (160 atoms): 39 s on one H200.", "HSE06 relaxation and search for lower states, in the DFT code (159 atoms): 43 s on one H100.", "HSE06 saddle search and search for lower states, in the DFT code (159 atoms): 44 s on one H100.", "PBEsol relaxation and search for lower states of the perfect supercell, in the DFT code (160 atoms): 136 s on 8 vCPUs (AMD EPYC).", "PBEsol relaxation and search for lower states, in the DFT code (159 atoms): 371 s on 8 vCPUs (AMD EPYC 9755).", "PBEsol saddle search and search for lower states, in the DFT code (159 atoms): 297 s on 8 vCPUs (AMD EPYC 9755)."]}